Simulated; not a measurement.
{"formula": "KMnF3", "space_group": "I4/mcm", "property": "electric field gradients and quadrupole couplings", "method": {"name": "r²SCAN+U (U = 1.7 eV on Mn)", "program": "dft", "known_error": "In our tests on 74 crystals, none a known magnet or with a U, 83 quadrupole couplings lay typically 10% from the measured ones, but small ones can be far off, and in four salts with nearly degenerate d orbitals Fe's Mössbauer splittings were mostly 1.6 to 3 times too large."}, "notes": ["The gradients are for atoms at rest. Vzz is the tensor's principal value of largest size. A coupling is the size of eQVzz/h, for the isotope's tabulated quadrupole moment Q (Stone, IAEA, INDC(NDS)-0833, 2021). A site's number counts its element's sites in the structure's order.", "The gradients are those of the magnetic state, whose order, uneven filling of the orbitals or slight distortion can give a site a gradient or an asymmetry that the structure's symmetry forbids. Where it makes a site's atoms differ, the largest is given. An NQR line leaves out the hyperfine field of that order, which would split it.", "The remaining notes are on the crystal's structure and ground state.", "In our tests on five chlorides and bromides, the gap in r²SCAN with a U was up to 1.5 eV too narrow. We have tested no fluoride, whose gap may be several eV too narrow.", "r²SCAN+U can choose the wrong magnetic order, or give one to a crystal that really has none."], "values": {"sites": {"K": {"Vzz_1e21_V_per_m2": -0.81, "asymmetry": 0.0, "isotope": "39K", "quadrupole_coupling_size_MHz": 1.18, "highest_NQR_line_MHz": 0.592}, "Mn": {"Vzz_1e21_V_per_m2": 0.25, "asymmetry": 0.0, "Vzz_axis": "along c (towards a neighbouring F)", "isotope": "55Mn", "quadrupole_coupling_size_MHz": 1.97, "highest_NQR_line_MHz": 0.592}, "F1": {"Vzz_1e21_V_per_m2": 5.77, "asymmetry": 0.0}, "F2": {"Vzz_1e21_V_per_m2": 5.82, "asymmetry": 0.01}}}, "structure": {"cell": {"a": 5.883, "c": 8.43}, "sites": [["K", "4b", 0, 0.5, 0.25], ["Mn", "4c", 0, 0, 0], ["F", "4a", 0, 0, 0.25], ["F", "8h", 0.2143, 0.7143, 0]], "relaxed_in": "r²SCAN+U (U = 1.7 eV on Mn)", "starting_structure": "a calculated one from the Materials Project"}, "ground_state": {"method": "r²SCAN+U", "program": "dft", "energy_above_hull_meV_per_atom": 0, "magnetic_order": "antiferromagnetic"}, "notes_on_the_results": {"notes": ["By Löwdin's projections, Mn's d orbitals hold 5.21 electrons, and dxy + dx²−y² − (dxz + dyz)/2 − dz² is 0.00, with z along the axis of Vzz. These counts move charge from anions to cations, so they compare only between sites with like neighbours, and to about 0.03 electron. A positive imbalance makes Vzz more positive, but uneven p orbitals, which aren't counted, often outweigh it.", "The remaining notes are on the crystal's structure and ground state.", "The crystal's relaxation began in space group P4/mbm with 20 atoms in the primitive cell, and ended within 0.03 Å of the higher symmetry of space group I4/mcm."]}, "run_times": {"this_property": ["r²SCAN+U single point with electric field gradients (20 atoms, 150 k-points, spin-polarised): 18 s on 16 vCPUs (AMD EPYC).", "r²SCAN+U single point (20 atoms, 150 k-points, spin-polarised): 21 s on 16 vCPUs (AMD EPYC).", "Together these used 10 vCPU-minutes."]}}